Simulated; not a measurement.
{"formula": "SmCo2In", "space_group": "Pmma", "property": "phonon spectrum", "method": {"name": "harmonic phonons by finite displacements in r²SCAN", "program": "Our DFT code for the forces and phonopy 4.13 for the interpolation, with our own scripts for the force constants and sums", "known_error": "In our tests of r²SCAN, 11 of 136 crystals with a measured structure had an imaginary mode, and in 7 crystals whose lowest mode was at 20i to 73i cm⁻¹, VASP's lay within 9 cm⁻¹ of it."}, "notes": ["The force constants are from frozen waves at 10 distinct wavevectors, on a superlattice that is at least 12 Å across.", "The electrons are smeared by 0.15 eV, which weakens any anomaly that comes from the Fermi surface.", "The zone's boundary is listed only where a wave doubles the cell.", "The k-points can move a metal's low modes far: in our tests a denser mesh raised one by half in one metal, and made a large imaginary one real in another.", "The dispersion's lines are in the reciprocal axes of the conventional cell, and run from Γ up to the wave that doubles the primitive cell. A point with * is interpolated, which is least sure for the lowest branches, and can make a real mode imaginary.", "A negative frequency is an imaginary one.", "Wavevectors q are in the reciprocal axes of the conventional cell.", "Our tests of these vibrations against measurement had no crystal with a partly filled 4f shell in the core.", "The remaining notes are on the crystal's structure and ground state.", "Sm is calculated as trivalent, with its 4f electrons held in the core, so their moment and levels are left out. Its PAW file is pslibrary's, regenerated with an added f projector that was set by agreement with VASP.", "r²SCAN puts the magnetic metals Cr, Fe and Co too low in energy beside many of their compounds, so one that has been made can seem unstable, most of all where that element is among its competing phases.", "r²SCAN can give a metal moments that are too large, or that the real one lacks, and can choose the wrong order."], "caution": "Some of these results are doubtful; see the notes after them.", "structure": {"cell": {"a": 5.05, "b": 4.01, "c": 7.398}, "sites": [["Sm", "2e", 0.25, 0, 0.2942], ["Co", "2b", 0, 0.5, 0], ["Co", "2e", 0.25, 0, 0.9221], ["In", "2f", 0.25, 0.5, 0.656]], "relaxed_in": "r²SCAN", "starting_structure": "a calculated one from the Materials Project"}, "values": {"has_imaginary_modes": true, "most_imaginary_frequency_cm-1": -89, "most_imaginary_at": "q = (0, 1/2, 1/2)", "highest_frequency_cm-1": 258, "optical_frequencies_at_gamma_cm-1": [-62, 68, 85, 88, 97, 98, 112, 117, 125, 138, 143, 159, 166, 171, 185, 186, 194, 200, 207, 246, 252], "frequencies_at_zone_boundary_cm-1": {"q = (0, 1/2, 1/2)": [-89, 57, 88, 91, 98, 106, 111, 117, 120, 123, 124, 126, 126, 143, 146, 156, 169, 170, 179, 185, 208, 218, 227, 257], "q = (0, 1/2, 0)": [-88, 78, 88, 95, 96, 106, 106, 112, 115, 119, 124, 126, 129, 142, 148, 156, 169, 171, 182, 183, 207, 219, 228, 258], "q = (0, 0, 1/2)": [-61, 27, 41, 49, 76, 88, 90, 92, 98, 101, 113, 118, 121, 154, 158, 161, 179, 186, 190, 195, 200, 206, 245, 251], "q = (1/2, 0, 0)": [40, 40, 83, 83, 90, 90, 104, 104, 109, 109, 118, 118, 144, 144, 146, 146, 171, 171, 186, 186, 206, 206, 233, 233], "q = (1/2, 1/2, 1/2)": [56, 56, 62, 62, 83, 83, 104, 104, 129, 129, 138, 138, 145, 145, 162, 162, 167, 167, 174, 174, 223, 223, 238, 238], "q = (1/2, 1/2, 0)": [60, 60, 66, 66, 86, 86, 105, 105, 129, 129, 137, 137, 144, 144, 162, 162, 168, 168, 174, 174, 223, 223, 237, 237], "q = (1/2, 0, 1/2)": [62, 62, 86, 86, 94, 94, 101, 101, 102, 102, 117, 117, 136, 136, 146, 146, 173, 173, 189, 189, 206, 206, 232, 232]}, "dispersion_cm-1": {"(ζ, 0, 0)": {"ζ = 0": [-62, 0, 0, 0, 68, 85, 88, 97, 98, 112, 117, 125, 138, 143, 159, 166, 171, 185, 186, 194, 200, 207, 246, 252], "ζ = 1/8*": [-58, 18, 26, 36, 71, 82, 93, 97, 99, 111, 121, 124, 139, 141, 159, 163, 171, 185, 186, 192, 194, 213, 243, 250], "ζ = 1/4*": [-47, 43, 50, 68, 76, 79, 97, 102, 104, 107, 121, 128, 134, 145, 154, 159, 172, 179, 185, 186, 195, 220, 233, 245], "ζ = 3/8*": [-24, 62, 70, 70, 86, 96, 100, 101, 103, 109, 123, 128, 133, 142, 148, 163, 163, 173, 184, 187, 199, 219, 226, 239], "ζ = 1/2": [40, 40, 83, 83, 90, 90, 104, 104, 109, 109, 118, 118, 144, 144, 146, 146, 171, 171, 186, 186, 206, 206, 233, 233]}, "(0, ζ, 0)": {"ζ = 0": [-62, 0, 0, 0, 68, 85, 88, 97, 98, 112, 117, 125, 138, 143, 159, 166, 171, 185, 186, 194, 200, 207, 246, 252], "ζ = 1/8*": [-64, 24, 31, 41, 72, 83, 98, 100, 101, 111, 117, 123, 140, 140, 160, 162, 170, 182, 185, 194, 199, 201, 250, 252], "ζ = 1/4*": [-71, 47, 60, 67, 82, 90, 101, 109, 111, 118, 120, 125, 135, 150, 153, 161, 166, 176, 186, 188, 193, 203, 250, 256], "ζ = 3/8*": [-82, 67, 84, 85, 90, 97, 108, 109, 118, 119, 123, 128, 133, 140, 154, 160, 167, 170, 184, 187, 198, 206, 242, 258], "ζ = 1/2": [-88, 78, 88, 95, 96, 106, 106, 112, 115, 119, 124, 126, 129, 142, 148, 156, 169, 171, 182, 183, 207, 219, 228, 258]}, "(0, 0, ζ)": {"ζ = 0": [-62, 0, 0, 0, 68, 85, 88, 97, 98, 112, 117, 125, 138, 143, 159, 166, 171, 185, 186, 194, 200, 207, 246, 252], "ζ = 1/8*": [-62, 10, 12, 23, 66, 85, 88, 94, 99, 113, 116, 124, 133, 144, 159, 165, 173, 185, 187, 194, 200, 207, 246, 252], "ζ = 1/4*": [-62, 19, 24, 45, 62, 87, 89, 91, 100, 114, 115, 123, 124, 148, 159, 164, 176, 185, 188, 194, 200, 207, 245, 251], "ζ = 3/8*": [-61, 25, 34, 55, 65, 89, 89, 90, 101, 109, 114, 117, 122, 152, 159, 162, 179, 186, 189, 195, 200, 206, 245, 251], "ζ = 1/2": [-61, 27, 41, 49, 76, 88, 90, 92, 98, 101, 113, 118, 121, 154, 158, 161, 179, 186, 190, 195, 200, 206, 245, 251]}}, "density_of_states": {"bin_width_cm-1": 20, "percent_of_modes": [0, 1, 4, 8, 11, 14, 12, 9, 13, 9, 6, 4, 5], "percent_imaginary": 2.8}, "mean_frequency_cm-1": null, "zero_point_energy_meV_per_atom": null, "vibrational_entropy_J_per_K_mol_atoms": null, "isochoric_heat_capacity_J_per_K_mol_atoms": null}, "ground_state": {"method": "r²SCAN", "program": "our DFT code", "energy_above_hull_meV_per_atom": 43, "magnetic_order_without_4f_moments": "antiferromagnetic", "kind_of_order_is_decided_in_this_method": false}, "notes_on_the_results": {"notes": ["The imaginary modes weren't calculated again with more k-points, although too few can make one where the bands are steep.", "There are imaginary modes at 6 of the 10 wavevectors that were calculated. The lowest calculated mode is 89i cm⁻¹ at q = (0, 1/2, 1/2). It has 79% of its kinetic energy on Co and 21% on Sm, and moves the atoms mostly along a. Co moves furthest. So in r²SCAN the crystal would distort at 0 K, but that functional can invent such a mode in a magnetic metal. In our test it gave a stable ferromagnet (hcp Co) a mode of about 250i cm⁻¹ in two codes, where PBEsol has a real one at 266 cm⁻¹.", "The sums over the modes don't count as values, since they need every mode to be real. With every imaginary mode, which is 2.8% of all, taken as a real one of the same size, the sums over the zone give a mean frequency of 138 cm⁻¹, a zero-point energy of 25.6 meV per atom, and at 298 K an entropy of 38.1 and a heat capacity of 23.9 J/(K·mol of atoms).", "The forces are those of its calculated antiferromagnetic order at 0 K.", "The remaining notes are on the crystal's structure and ground state.", "The magnetic order is undecided, since the lowest states are too close to rank with confidence."]}, "run_times": {"this_property": ["Our DFT code, r²SCAN single point, 52 runs (spin-polarised): from 69 s (16 atoms, 288 k-points) to 17 min (64 atoms, 72 k-points) on 16 vCPUs (Intel Xeon), summing to 5.8 h.", "phonopy, phonon spectrum and thermal properties from given force constants (8 atoms): 2 s on 4 vCPUs (Intel Xeon).", "phonopy, phonon density of states from given force constants (8 atoms): 2 s on 4 vCPUs (Intel Xeon).", "phonopy, phonon dispersion from given force constants (8 atoms): 2 s on 4 vCPUs (Intel Xeon).", "Together these used 93 vCPU-hours."]}}